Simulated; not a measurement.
{"formula": "Sc6MgNi2", "space_group": "Immm", "property": "Bader charges", "method": {"name": "r²SCAN, with Bader's analysis of the density", "program": "our DFT code", "known_error": "In our tests on over 100 crystals, our DFT code's and VASP's mean charges of an element differed by 0.01 e in the median, and by about 0.3 e at most, in perchlorates, where our DFT code's match a calculation with all the electrons."}, "notes": ["Sites are numbered by element in the order of the structure's list, and are given only where an element's atoms differ by 0.05 e or more.", "A Bader charge is not an oxidation state: in a salt it's usually smaller, and in an alloy it also counts how the atoms share the space.", "Our own script averages the atoms' charges, and gives any maximum of the density on a bond between two like atoms of a non-metal or metalloid to those atoms.", "Electrons between the atoms, as in an electride, count as an atom's unless the density has a maximum there."], "values": {"mean_charges_e": {"Sc": 1.0, "Mg": -1.24, "Ni": -2.39}, "charges_of_unlike_sites_e": {"Sc1": 0.7, "Sc2": 1.14, "Sc3": 1.18, "Mg1": -0.81, "Mg2": -1.67, "Ni1": -2.49, "Ni2": -2.29}, "mean_basin_volumes_Å3": {"Sc": 16.7, "Mg": 30.2, "Ni": 27.9}}, "structure": {"cell": {"a": 8.807, "b": 8.989, "c": 9.4}, "sites": [["Sc", "8l", 0, 0.2101, 0.2336], ["Sc", "8m", 0.3005, 0, 0.3207], ["Sc", "8n", 0.2891, 0.1862, 0], ["Mg", "2a", 0, 0, 0], ["Mg", "2c", 0.5, 0.5, 0], ["Ni", "4g", 0, 0.3521, 0], ["Ni", "4j", 0.5, 0, 0.1248]], "relaxed_in": "r²SCAN", "starting_structure": "a calculated one from the Alexandria database"}, "ground_state": {"method": "r²SCAN", "program": "our DFT code", "energy_above_hull_meV_per_atom": 26, "magnetic_order": "none"}, "run_times": {"this_property": ["Our DFT code, r²SCAN single point with Bader charges (18 atoms, 256 k-points): 30 s on 16 vCPUs (AMD EPYC)."]}}